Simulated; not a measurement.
{"formula": "Nb2Ge", "space_group": "I4/mcm", "property": "phonon-limited electrical resistivity", "method": {"name": "Harmonic phonons and their coupling to the electrons by linear response in r²SCAN, without spin–orbit coupling, and then the Boltzmann equation, whose result our own script scales to the converged plasma energy", "program": "dft", "known_error": "In our tests it gave 0.35 to 1.6 times the measured resistivities of 37 compounds, and typically 0.85 times."}, "notes": ["The mesh of phonons stands for a supercell 15 Å wide. The electrons' smearing of 0.4 eV, with which the phonons were calculated, can hide a weak charge-density wave. For the sums over the Fermi surface, the phonons and their coupling were interpolated onto a much denser mesh.", "The resistivity that is given without an axis is the inverse of the conductivity's mean over directions, the mean free path is a mean too, and the plasma energy a root mean square.", "In our tests on 20 superconductors, λ in r²SCAN was typically 1.5 times the value inferred from experiment."], "caution": "Some of these results are doubtful; see the notes after them.", "structure": {"cell": {"a": 6.195, "c": 5.325}, "sites": [["Nb", "8h", 0.1595, 0.6595, 0], ["Ge", "4a", 0, 0, 0.25]], "relaxed_in": "r²SCAN", "starting_structure": "a calculated one from the Alexandria database"}, "values": {"resistivity_300K_microohm_cm": 64, "resistivity_by_axis_300K_microohm_cm": {"a": 78, "c": 48}, "resistivity_rise_300K_percent_per_K": 0.36, "resistivity_77K_microohm_cm": 10, "resistivity_of_8nm_wire_along_best_of_three_axes_300K_microohm_cm": 62, "current_weighted_mean_free_path_300K_nm": 3.1, "drude_lifetime_300K_fs": 6.9, "electronic_thermal_conductivity_by_wiedemann_franz_300K_W_per_m_K": 11, "plasma_energy_eV": 3.3, "plasma_energy_by_axis_eV": {"a": 3.0, "c": 3.9}, "root_mean_square_fermi_speed_1e6_m_per_s": 0.33, "states_of_both_spins_at_fermi_level_per_eV_per_atom": 0.67, "electron_phonon_coupling_lambda": 0.72, "transport_electron_phonon_coupling": 0.71, "phonon_energy_below_which_half_of_the_transport_coupling_lies_meV": 16, "phonon_energy_below_which_half_of_the_resistivity_at_77K_lies_meV": 14}, "ground_state": {"method": "r²SCAN", "program": "dft", "energy_above_hull_meV_per_atom": 85, "magnetic_order": "none"}, "notes_on_the_results": {"notes": ["In μΩ cm, the resistivity is 1207 times the transport coupling, λ_tr, over the square of the plasma energy in eV, times 0.96 for how fully 300 K excites the phonons, and times 0.87 for the rest: the current favours the states that scatter least, and the bands change within kT of the Fermi level. The rise with temperature and the value at 77 K are by Ziman's formula, which at 77 K lay 10 to 80% above the full Boltzmann equation in our tests.", "The wire is a square one along c, the best of three directions at right angles, whose walls scatter every electron diffusely. Wires in other directions may differ: in our two tests on cubic metals, they gave up to 7% more in NiAl, and about twice as much in ReO₃.", "The mean free path isn't scaled to the converged plasma energy, and its convergence with the mesh for the Fermi surface wasn't checked. With an eighth of the points on the mesh for the Fermi surface, the resistivity comes out 1% lower, and the wire's differs by 1%. The full mesh's density of states is within 3% of the converged one. The phonons' own mesh wasn't refined. The phonons were calculated directly at none of the wavevectors that would double the primitive cell, so an instability there could be missed.", "The remaining notes are on the crystal's structure and ground state.", "The crystal lies 85 meV per atom above another structure of this formula, one from Alexandria in space group Pnma."]}, "run_times": {"this_property": ["r²SCAN single point, 2 runs (6 atoms): 7 s (5×5×5 k-mesh) and 8 s (864 k-points) on 4 vCPUs.", "r²SCAN relaxation (6 atoms, 360 k-points, 2 steps): 14 s on 4 vCPUs (Intel Xeon Platinum 8175M).", "r²SCAN DFPT electron–phonon coupling with its ground state, Boltzmann resistivity and Eliashberg equations (6 atoms, 6×6×6 k-mesh, 3×3×3 q-mesh, 16×16×16 fine k- and q-mesh): 5.2 min on 60 vCPUs (Intel Xeon).", "Together these used 5.3 vCPU-hours."]}}